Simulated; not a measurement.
{"formula": "NiPt3Ga", "space_group": "Cmcm", "property": "magnetic moments under pressure", "method": {"name": "r²SCAN, from cells of slightly less and more volume with the shape and atoms relaxed, at 0 K", "program": "dft", "known_error": "In our tests of r²SCAN on three strongly magnetic metals, the net moment's fall with pressure was within 12% of the measured one in two of them, but three times too small in YFe₂, and in 29 crystals whose d ln m/d ln V was 1 or more, another meta-GGA found no magnetic order in half, and typically differed by a factor of two in the rest."}, "notes": ["The values leave out spin–orbit coupling.", "The remaining notes are on the crystal's structure and ground state.", "r²SCAN can give a metal moments that are too large, or that the real one lacks, and can choose the wrong order."], "structure": {"cell": {"a": 3.939, "b": 18.175, "c": 3.934}, "sites": [["Ni", "4c", 0, 0.1521, 0.25], ["Pt", "4c", 0, 0.558, 0.25], ["Pt", "4c", 0, 0.7495, 0.25], ["Pt", "4c", 0, 0.9438, 0.25], ["Ga", "4c", 0, 0.3491, 0.25]], "relaxed_in": "r²SCAN", "starting_structure": "a calculated one from the Alexandria database"}, "values": {"log_moment_slope_with_log_volume": 1.3, "hydrostatic_bulk_modulus_GPa": 227}, "ground_state": {"method": "r²SCAN", "program": "dft", "energy_above_hull_meV_per_atom": 5, "magnetic_order": "ferromagnetic"}, "notes_on_the_results": {"notes": ["With 2% less and more volume (steps of 0.02 in ln V), and the shape and atoms relaxed, in the same magnetic order, the pressure changes by +4.79 and −4.31 GPa, which is a bulk modulus of 227 GPa. Each 1% of volume changes a by 0.33%, b by 0.39% and c by 0.29%.", "The integral of the spin density's size, which is 0.27 μB per atom, changes by −2.65% when squeezed and by +2.54% when stretched, so d ln m/d ln V is 1.30. The net moment changes by −0.029 and +0.028 μB per formula unit."]}, "run_times": {"this_property": ["r²SCAN relaxation in a fixed cell, 6 runs (10 atoms, 640 k-points, spin-polarised): from 19 s (2 steps) to 76 s (3 steps) on 16 vCPUs, summing to 3.9 min."]}}